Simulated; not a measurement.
{"formula": "ScZrTi2Sb2", "space_group": "I4mm", "property": "electric field gradients and quadrupole couplings", "method": {"name": "r²SCAN", "program": "dft", "known_error": "In our tests on 74 crystals, none a known magnet or with a U, 83 quadrupole couplings lay typically 10% from the measured ones, but small ones can be far off, and in four salts with nearly degenerate d orbitals Fe's Mössbauer splittings were mostly 1.6 to 3 times too large."}, "notes": ["The gradients are for atoms at rest. Vzz is the tensor's principal value of largest size. A coupling is the size of eQVzz/h, for the isotope's tabulated quadrupole moment Q (Stone, IAEA, INDC(NDS)-0833, 2021). A site's number counts its element's sites in the structure's order.", "Spin–orbit coupling is left out, which can move the gradients at and beside Sb. In our tests it moved some heavy elements' by next to nothing, and Bi's in Bi₂Se₃ by over half.", "The remaining notes are on the crystal's structure and ground state.", "r²SCAN can give a metal moments that are too large, or that the real one lacks, and can choose the wrong order."], "caution": "Some of these results are doubtful; see the notes after them.", "values": {"sites": {"Sc": {"Vzz_1e21_V_per_m2": -2.43, "asymmetry": 0.09, "isotope": "45Sc", "quadrupole_coupling_size_MHz": 12.9, "highest_NQR_line_MHz": 2.77}, "Zr": {"Vzz_1e21_V_per_m2": -6.5, "asymmetry": 0.07, "isotope": "91Zr", "quadrupole_coupling_size_MHz": 27.7, "highest_NQR_line_MHz": 8.3}, "Ti": {"Vzz_1e21_V_per_m2": -2.42, "asymmetry": 0.3, "isotope": "49Ti", "quadrupole_coupling_size_MHz": 14.5, "highest_NQR_line_MHz": 3.07}, "Sb1": {"Vzz_1e21_V_per_m2": 1.91, "asymmetry": 0.47, "Vzz_axis": "along c (towards a neighbouring Zr)", "isotope": "121Sb", "quadrupole_coupling_size_MHz": 25.1, "highest_NQR_line_MHz": 7.25}, "Sb2": {"Vzz_1e21_V_per_m2": 1.66, "asymmetry": 0.44, "Vzz_axis": "along c (towards a neighbouring Sc)", "isotope": "121Sb", "quadrupole_coupling_size_MHz": 21.8, "highest_NQR_line_MHz": 6.31}}}, "structure": {"cell": {"a": 4.028, "c": 15.435}, "sites": [["Sc", "2a", 0, 0, 0], ["Zr", "2a", 0, 0, 0.351], ["Ti", "4b", 0, 0.5, 0.1767], ["Sb", "2a", 0, 0, 0.543], ["Sb", "2a", 0, 0, 0.8096]], "relaxed_in": "r²SCAN", "starting_structure": "a calculated one from the Open Quantum Materials Database"}, "ground_state": {"method": "r²SCAN", "program": "dft", "energy_above_hull_meV_per_atom": 0, "magnetic_order": "antiferromagnetic"}, "notes_on_the_results": {"notes": ["By Löwdin's projections, Sb1's p orbital along the axis of Vzz holds 1.33 electrons, and the two across it 1.33 each on average; Sb2's p orbital along the axis of Vzz holds 1.31 electrons, and the two across it 1.27 each on average. These counts move charge from anions to cations, so they compare only between sites with like neighbours, and to about 0.03 electron. In our tests an imbalance of under 0.2 electron followed the gradient poorly.", "At Sc, Zr and Ti, a coarser mesh of k-points may change the gradient by up to a quarter, or by 0.04 × 10²¹ V/m² where it is small.", "The gradients are those of the magnetic state, whose order, uneven filling of the orbitals or slight distortion can give a site a gradient or an asymmetry that the structure's symmetry forbids. Where it makes a site's atoms differ, the largest is given. Vzz runs from +1.83 to +1.91 at Sb1, from −2.43 to −2.23 at Sc and from −6.50 to −5.94 at Zr. An NQR line leaves out the hyperfine field of that order, which would split it.", "The remaining notes are on the crystal's structure and ground state.", "In its magnetic order, a distortion shifts atoms by up to 0.02 Å, which is averaged out in the structure that is given."]}, "run_times": {"this_property": ["r²SCAN single point with electric field gradients, 2 runs (24 atoms, spin-polarised): 5.2 min (288 k-points) and 6.9 min (432 k-points) on 16 vCPUs (AMD EPYC).", "r²SCAN single point (24 atoms, 288 k-points, spin-polarised): 5.7 min on 16 vCPUs (AMD EPYC).", "Together these used 4.8 vCPU-hours."]}}